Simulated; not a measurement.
{"material": "amorphous Ti₈₈Si₁₂ oxide", "nominal_atomic_percent": {"O": 66.67, "Si": 4.0, "Ti": 29.33}, "how_its_cells_were_made": "The learned potential PET-MAD-S 1.6 cooled 6 melts of about 99 atoms (starting temperature 2900 to 3300 K) at 63 to 72 K/ps, with its pressure corrected to DFT's, to 45% of their starting temperature, and then to 300 K in a few ps. VASP, in r²SCAN+rVV10 without spin, then relaxed each glass's atoms and volume at 0 K. Springs kept the hot anions from pairing. So fast a quench leaves more disorder than a real glass has, and the composition may really crystallise or unmix.", "cell": "Number 4 of 6. One cell's values scatter about the glass's.", "atoms_in_the_cell": {"O": 66, "Si": 4, "Ti": 29}, "structure": {"method": "A learned potential's quench, last relaxed in r²SCAN+rVV10 by our DFT code.", "cubic_cell_side_angstrom": 10.367, "positions_angstrom": {"O": [[3.92, 0.8, 4.88], [6.91, 10.35, 2.65], [5.07, 5.49, 3.74], [1.54, 6.82, 0.06], [6.3, 4.18, 5.81], [2.56, 9.28, 3.84], [1.08, 7.63, 5.55], [5.28, 0.9, 9.62], [6.23, 9.15, 0.2], [10.33, 1.69, 4.76], [5.18, 3.83, 1.55], [9.27, 7.75, 8.11], [4.77, 2.9, 4.04], [7.24, 2.05, 4.11], [8.2, 9.33, 5.27], [9.09, 6.86, 5.78], [3.2, 2.17, 0.5], [1.66, 6.4, 3.32], [1.94, 2.16, 5.85], [3.64, 7.11, 5.38], [0.75, 5.3, 6.51], [8.18, 5.42, 3.59], [8.15, 5.15, 7.28], [7.57, 2.41, 7.95], [0.87, 0.97, 0.73], [10.23, 5.3, 9.28], [2.09, 1.38, 2.92], [4.03, 8.23, 9.64], [3.35, 4.57, 5.61], [0.02, 3.29, 7.6], [6.95, 9.33, 8.04], [4.46, 5.78, 0.02], [5.12, 5.64, 7.65], [9.55, 7.93, 3.02], [1.09, 4.3, 4.36], [4.94, 3.48, 9.49], [2.67, 3.89, 8.97], [9.2, 0.71, 2.53], [10.09, 5.68, 1.68], [7.32, 8.04, 3.11], [4.79, 9.05, 6.94], [1.67, 1.73, 8.69], [2.23, 9.95, 6.2], [6.38, 0.89, 6.02], [6.65, 6.95, 9.48], [5.43, 9.2, 4.49], [9.53, 2.52, 9.86], [1.46, 4.07, 0.69], [6.38, 6.83, 5.39], [6.53, 6.43, 1.71], [9.95, 3.3, 2.46], [10.24, 10.07, 7.09], [8.83, 3.51, 5.37], [0.15, 9.66, 4.35], [3.12, 10.03, 0.93], [3.45, 0.19, 8.37], [4.89, 1.13, 2.16], [9.01, 7.23, 0.32], [7.48, 1.74, 0.38], [8.89, 9.84, 10.18], [1.32, 9.15, 9.12], [4.43, 2.42, 7.2], [1.14, 8.71, 1.63], [3.02, 4.31, 2.47], [4.49, 7.85, 2.13], [7.47, 4.3, 9.81]], "Si": [[7.93, 2.79, 9.51], [0.02, 6.31, 0.19], [2.38, 1.02, 1.35], [4.58, 4.13, 2.99]], "Ti": [[5.36, 7.37, 0.49], [3.71, 2.62, 5.63], [7.24, 2.68, 6.13], [6.12, 0.53, 0.95], [9.97, 8.69, 5.98], [1.91, 5.95, 5.15], [6.51, 9.5, 6.22], [4.87, 5.69, 5.91], [3.67, 9.08, 5.35], [9.65, 5.97, 7.53], [8.05, 8.35, 9.35], [5.62, 0.93, 3.79], [8.53, 9.46, 3.43], [5.02, 9.58, 8.81], [5.85, 5.05, 9.24], [0.36, 3.33, 5.86], [3.72, 2.03, 8.9], [8.34, 6.61, 2.25], [9.46, 0.94, 0.64], [1.66, 0.63, 4.54], [0.93, 3.46, 9.23], [1.54, 0.08, 7.9], [7.82, 5.62, 5.4], [5.64, 7.29, 3.36], [1.1, 8.2, 3.29], [3.54, 4.1, 0.5], [2.28, 8.55, 0.12], [9.05, 2.31, 3.61], [1.03, 4.54, 2.47]]}}, "density": {"method": "The volume that VASP's r²SCAN+rVV10 gave after the learned potential's quench.", "known_error": "It was 4% from the measured density (root mean square) in 45 oxide glasses and dense films.", "g_per_cm3": 3.81}, "thermal_conductivity": {"method": "Calculated by the harmonic theory of Allen and Feldman, in r²SCAN+rVV10 without spin, by our plane-wave PAW DFT code. That relaxed the cell's atoms again at its volume, to 0.003 eV/Å, and found its force constants by perturbation theory, at 500 eV and Γ. They were interpolated to 4×4×4 wavevectors, with the long-ranged forces of the Born charges. A mode's diffusivity sums its couplings to the others by the heat flux, and we gave that sum's delta function a Gaussian's standard deviation of 1.3 meV, which is four spacings of the lower half of the modes. The modes have Bose–Einstein statistics, and the structure is frozen at every temperature. Anharmonicity, the long free paths of sound waves, any electrons' heat and a film's interfaces are left out.", "known_error": "It usually reads low, and it failed its check on films. For about 55 bulk oxide glasses at room temperature, it gave a median 0.8 of the measured value, and 0.65 to 1.1 for eight in ten. About a quarter of those were measured as diffusivities, which we multiplied by our own heat capacities. For 19 oxide and nitride films the median was 0.8 too, but that range was 0.5 to 1.6, and it predicted the changes between one laboratory's films no better than assuming none. In–Zn and In–Ga–Zn oxides read 0.45 to 0.75, and no oxide of Hf or Zr could be checked. Other temperatures are nearly unchecked, and the cold values can be much lower still, as Si₃N₄'s was at 100 K.", "at_300_k_w_per_m_k": 1.2, "along_x_y_and_z_at_300_k_w_per_m_k": [1.18, 1.16, 1.26], "by_temperature_w_per_m_k": {"100 K": 0.517, "150 K": 0.777, "200 K": 0.967, "250 K": 1.1, "300 K": 1.2, "400 K": 1.33, "500 K": 1.4, "600 K": 1.44}}, "dielectric_response": {"method": "Perturbation theory in r²SCAN+rVV10 by our DFT code, on a shifted 2×2×2 mesh, with the ions' part from the harmonic modes at Γ. One soft mode can dominate that part in a cell.", "known_error": "These weren't themselves checked against measurements. In 356 oxide cells both constants were a median 2% above those of a method in VASP, whose static constant erred by about 25% against measured oxides. That one was 1.6 to 1.8 times too high for five of nine films with much La or Zr, and only 0.4 to 0.6 of the four highest measured constants, those of Nb₂O₅, SrTa₂O₆, LaLuO₃ and a bismuth borate.", "electronic_dielectric_constant": 5.3, "static_dielectric_constant": 24.5, "mean_born_charges_e": {"O": -2.53, "Si": 4.12, "Ti": 5.19}}, "run_times": ["r²SCAN+rVV10 relaxation, perturbation theory with a field and Allen–Feldman sums in our DFT code (99 atoms): 456 s on 16 vCPUs (AMD EPYC)."]}